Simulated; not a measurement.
{"film": "amorphous In–Ga–Zn oxide (In:Ga:Zn = 1:4:1)", "defect": "an oxygen vacancy", "method": "Plane-wave PAW DFT in VASP 6.6.1, with the potentials In_d, Ga_d_GW, Zn, O and H, at 450 eV, in a periodic amorphous cell of about 72 metal atoms, made self-consistent at the one k-point (¼, ¼, ¼). Each run begins with a rough one in PBEsol, which in a charged cell gives a BRMIX warning, as it starts from neutral atoms. Every run is a single point at a structure that r²SCAN relaxed in our DFT code, in a cell that a learned potential had quenched. A defect's structure is a minimum from a search about one site. It needn't be the lowest there, nor its charge the stable one. The cell has one defect for about 100 O, and a uniform background cancels any charge. Its O are matched to the perfect film's by the least movement, which also names any vacant site, and a distance from the defect is from the nearest of that site and its H. The O K edge is the absorption of X-rays by one O's 1s electron, in the dipole approximation, as the mean of three polarisations. The cell is made self-consistent, without spin, with a whole 1s electron or half of one taken from that O and from the cell, in the meta-GGA r²SCAN or LAK. With that density held, the empty levels are found at four special k-points. A line's energy is its level, plus the cost in total energy of the whole hole in the same functional, plus one constant for each method, which puts crystalline ZnO's highest peak at 537.6 eV, the median of seven published spectra, which span 1.1 eV. Lines are Gaussians, 1 eV wide at half height, and there are no vibrations or excitations of a second electron. Everything is for 528 to 548 eV. The edge is where the cross-section first reaches 0.25 Mb, the mean energy is weighted by it, and a peak is a maximum that stands out by 3% of the highest. An initial-state shift is the depth of r²SCAN's 1s level with no hole, less the mean in the perfect cell. For that, the levels of the half of the atoms that lie furthest from the defect are aligned with the perfect cell's. The O is the hydroxyl's, or at a vacancy the one within 4 Å whose level the vacancy changes most, up or down. It's compared with the O at the same site of the perfect film. A film's spectrum would be the mean over all its O. In, Ga and Zn count as bonded to O within 2.65, 2.35 and 2.5 Å, and to H within 2.45, 2.2 and 2.25, and H to O within 1.3.", "film's_making": "The film is modelled by 8 cubic, periodic and stoichiometric cells of 174 atoms, with no surface and no hydrogen of their own. A learned potential cooled each from a melt, at 10 K/ps from 1,900 to 700 K, at no pressure. r²SCAN relaxed the cells to zero pressure, though a cube keeps a shear stress of about 1 GPa, and aged them: it put a vacancy (neutral, and +2) or a proton at each O, or a hydride beside each metal atom, relaxed, undid that and relaxed again, and kept any form that was over 0.04 eV lower with no O–O or metal–metal bond. A wider search can still find lower ones. A sputtered or ALD film isn't made so, and its structure may differ.", "known_errors": "At three sites in r²SCAN with a whole hole, a 3×3×3 mesh in place of the four k-points changed the cross-section by 1% on average, and moved the edge and peaks by at most 0.1 eV, though a faint peak can come or go. No larger cell was tried, and no second code has repeated a spectrum.", "lab_check": "Six measured peaks of crystalline β-Ga₂O₃, In₂O₃ and Mg(OH)₂ were compared with our nearest ones. On the scale that we had fixed beforehand, from the highest peaks of ZnO and MgO, r²SCAN's with a whole hole were 1.0 eV off on average, or 30% of the peaks' spacing, which misses our bar of 15%. That matched different peaks of MgO, so after seeing the spectra we set the scale here on ZnO alone. On it the miss is 0.5 eV (15%) with a whole hole in either functional, which is no fresh test. Half a hole does as well on the oxides, but gives no separate first peak in the hydroxide. The heights weren't checked, and we found no measured spectrum of a film like these or of a defect.", "series": "O K edges: oxygen vacancies in amorphous In–Ga–Zn oxide (In:Ga:Zn = 1:4:1)", "cell": {"name": "cell 3, site 134", "atoms_with_no_defect": "In12 Ga48 Zn12 O102", "side_Å": 12.95, "film's_density_g/cm³": 5.53}, "charge": "0", "metals_about_the_vacant_site_in_the_perfect_film": "InGaZn", "atoms_within_4_Å_of_the_defect_or_described_below,_by_their_numbers_in_this_cell,_xyz_in_Å": "the vacant site: 0.00 0.00 0.00; In 3: 1.77 -1.05 1.01; Zn 64: -2.16 0.81 -0.17; O 132: -0.98 2.01 0.87; Ga 22: 1.10 1.08 -2.05; Ga 25: -0.29 1.12 2.35; O 77: 0.37 -0.57 -2.55; O 96: -2.10 -0.74 -1.49; O 141: 1.50 0.94 2.04; O 146: 2.56 0.20 -0.92; O 76: -1.52 -0.21 2.69; Zn 63: -1.42 -2.00 2.04; Ga 27: -1.55 -2.48 -1.33; O 73: 1.51 2.72 -1.18; O 166: -0.62 1.67 -2.81; Ga 51: -1.41 -0.09 -3.14; Zn 62: 0.03 3.45 -0.12; O 102: -1.60 -3.06 0.40; O 123: 0.15 -3.22 -1.68; Zn 69: 3.16 1.93 -0.20; O 149: -3.82 0.26 0.72; O 158: 0.27 -2.96 2.55; O 104: -3.12 1.87 -1.65", "about_this_form": ["In r²SCAN this form's highest filled level lies over the conduction edge or within 0.3 eV of it, so in a larger cell the band may take its electrons.", "The film doesn't go back once this defect is undone, so its changes include a lasting rearrangement."], "O": "atom 77", "is": "the most changed O within 4 Å", "neighbours_(and_how_many_O_each_metal_has)": "Ga at 1.86 Å (5 O), Ga at 1.87 Å (5 O), Ga at 1.94 Å (5 O)", "from_the_defect_Å": 2.64, "in_the_perfect_film": "Ga at 1.83 Å (4 O), Ga at 1.92 Å (5 O), Ga at 1.94 Å (5 O)", "moved_from_there_Å": 1.33, "initial-state_shift_in_r²SCAN_eV": -0.76, "of_which_the_change_from_the_perfect_film_eV": -0.63, "absorption_in_the_perfect_film": {"cross-section_in_Mb_at_every_0.5_eV_from_528_eV": {"r²SCAN, whole hole": "0.00 0.00 0.00 0.00 0.00 0.00 0.01 0.03 0.10 0.23 0.40 0.67 1.02 1.30 1.16 0.79 0.66 0.68 0.71 0.72 0.75 0.75 0.64 0.57 0.56 0.49 0.46 0.51 0.55 0.54 0.53 0.53 0.51 0.49 0.49 0.51 0.52 0.53 0.50 0.43 0.38", "r²SCAN, half a hole": "0.00 0.00 0.00 0.00 0.00 0.00 0.02 0.06 0.12 0.20 0.30 0.48 0.85 1.22 1.20 0.97 0.82 0.75 0.74 0.81 0.98 0.92 0.80 0.75 0.67 0.56 0.55 0.60 0.66 0.70 0.67 0.63 0.59 0.59 0.60 0.60 0.65 0.65 0.60 0.52 0.46", "LAK, whole hole": "0.00 0.00 0.00 0.00 0.00 0.00 0.01 0.03 0.11 0.24 0.42 0.68 1.00 1.25 1.11 0.77 0.65 0.67 0.69 0.70 0.72 0.71 0.60 0.54 0.52 0.46 0.43 0.47 0.53 0.55 0.55 0.53 0.51 0.47 0.48 0.50 0.51 0.52 0.49 0.43 0.37"}, "peaks_in_eV_(and_Mb)": {"r²SCAN, whole hole": "534.6 (1.31), 538.2 (0.76), 542.1 (0.55), 546.4 (0.53)", "r²SCAN, half a hole": "534.7 (1.26), 538.1 (0.99), 542.5 (0.70), 546.3 (0.66)", "LAK, whole hole": "534.6 (1.26), 538.2 (0.73), 542.8 (0.55), 546.4 (0.52)"}, "edge_eV": {"r²SCAN, whole hole": 532.58, "r²SCAN, half a hole": 532.78, "LAK, whole hole": 532.55}, "mean_energy_eV": {"r²SCAN, whole hole": 539.32, "r²SCAN, half a hole": 539.7, "LAK, whole hole": 539.32}}, "absorption_with_the_defect": {"cross-section_in_Mb_at_every_0.5_eV_from_528_eV": {"r²SCAN, whole hole": "0.00 0.00 0.00 0.00 0.00 0.01 0.03 0.09 0.18 0.30 0.47 0.89 1.24 1.02 0.64 0.51 0.48 0.53 0.55 0.51 0.48 0.45 0.44 0.49 0.61 0.79 0.86 0.96 1.12 1.10 0.90 0.74 0.67 0.56 0.47 0.44 0.44 0.41 0.35 0.29 0.26", "r²SCAN, half a hole": "0.00 0.00 0.00 0.00 0.01 0.03 0.07 0.12 0.18 0.24 0.42 0.79 1.14 1.08 0.81 0.61 0.56 0.63 0.62 0.55 0.50 0.47 0.45 0.49 0.62 0.75 0.85 1.01 1.21 1.29 1.16 1.05 0.94 0.78 0.66 0.63 0.59 0.52 0.42 0.36 0.32", "LAK, whole hole": "0.00 0.00 0.00 0.00 0.00 0.01 0.04 0.10 0.19 0.30 0.48 0.88 1.18 0.94 0.60 0.49 0.46 0.50 0.51 0.49 0.47 0.44 0.43 0.46 0.59 0.75 0.81 0.92 1.08 1.07 0.90 0.74 0.66 0.56 0.47 0.44 0.44 0.40 0.34 0.28 0.26"}, "peaks_in_eV_(and_Mb)": {"r²SCAN, whole hole": "534.0 (1.25), 536.8 (0.55), 542.2 (1.14)", "r²SCAN, half a hole": "534.2 (1.17), 536.7 (0.64), 542.4 (1.29)", "LAK, whole hole": "534.0 (1.18), 536.9 (0.51), 542.2 (1.10)"}, "edge_eV": {"r²SCAN, whole hole": 532.29, "r²SCAN, half a hole": 532.53, "LAK, whole hole": 532.27}, "mean_energy_eV": {"r²SCAN, whole hole": 539.63, "r²SCAN, half a hole": 540.02, "LAK, whole hole": 539.66}}, "change_from_the_perfect_film_eV": {"edge": {"r²SCAN, whole hole": -0.29, "r²SCAN, half a hole": -0.26, "LAK, whole hole": -0.27}, "mean energy": {"r²SCAN, whole hole": 0.3, "r²SCAN, half a hole": 0.32, "LAK, whole hole": 0.34}}, "run_times": ["r²SCAN ground state, with core levels and field gradients, in VASP, 2 runs (173 to 174 atoms): 529 to 761 s each on 16 vCPUs (AMD EPYC, Intel Xeon).", "r²SCAN single point with a core hole, and its absorption at that density, in VASP, 2 runs (173 to 174 atoms): 2,077 to 2,710 s each on 16 vCPUs (Intel Xeon).", "r²SCAN single point with half a core hole, and its absorption at that density, in VASP, 2 runs (173 to 174 atoms): 2,565 to 2,876 s each on 16 vCPUs (AMD EPYC).", "LAK single point with a core hole, and its absorption at that density, in VASP, 2 runs (173 to 174 atoms): 2,496 to 2,796 s each on 16 vCPUs (AMD EPYC, Intel Xeon).", "LAK ground state, with core levels and field gradients, in VASP, 2 runs (173 to 174 atoms): 867 to 938 s each on 16 vCPUs (AMD EPYC)."]}